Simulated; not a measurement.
{"formula": "MgHf(SO4)3", "space_group": "R3c", "property": "electronic permittivity and Born charges", "method": {"name": "HSE06 perturbation theory, with the ions held, on the structure from r²SCAN", "program": "dft", "known_error": "In our tests of HSE06 on 19 crystals without moments, the electronic permittivity was typically 2% from the measured one, and at worst 35% too low."}, "notes": ["The indices and the reflectance, at normal incidence, hold well below the gap and above the vibrations, and the polarisability is by Clausius and Mossotti's relation. A single permittivity is a mean over directions, and the single index and the reflectance follow from the mean electronic permittivity. The principal indices are listed lowest first, and the birefringence is their spread.", "Tensors have x along a and y in the plane of a and b, and a Born tensor is that of the atom at its site's listed position, with a row for each direction of the field. An element's sites are numbered in the structure's order.", "The values leave out spin–orbit coupling.", "The remaining notes are on the crystal's structure and ground state.", "The gap in r²SCAN is typically 20 to 30% too narrow, by our tests."], "caution": "Some of these results are doubtful; see the notes after them.", "structure": {"cell": {"a": 8.717, "c": 22.46}, "sites": [["Mg", "6a", 0, 0, -0.0011], ["Hf", "6a", 0, 0, 0.2108], ["S", "18b", 0.0083, 0.2911, 0.1027], ["O", "18b", 0.0287, 0.206, 0.7625], ["O", "18b", 0.031, 0.2067, 0.0508], ["O", "18b", 0.1567, 0.4627, 0.8233], ["O", "18b", 0.1581, 0.4649, 0.1128]], "relaxed_in": "r²SCAN", "starting_structure": "a calculated one from the Materials Project"}, "values": {"electronic_permittivity": 2.4, "refractive_index": 1.55, "principal_refractive_indices": [1.538, 1.553, 1.553], "birefringence": 0.015, "reflectance_below_the_gap": 0.046, "electronic_polarisability_Å3_per_formula_unit": 18.7, "electronic_permittivity_tensor": [[2.41, 0, 0], [0, 2.41, 0], [0, 0, 2.37]], "born_charges_e": [{"site": "Mg", "mean": 2.47, "tensor": [[2.51, -0.14, 0], [0.14, 2.51, 0], [0, 0, 2.4]]}, {"site": "Hf", "mean": 5.63, "tensor": [[5.67, -0.01, 0], [0.01, 5.67, 0], [0, 0, 5.54]]}, {"site": "S", "mean": 4.03, "tensor": [[4.32, -0.43, 0.59], [-0.32, 3.9, -0.43], [1.05, -0.13, 3.87]]}, {"site": "O1", "mean": -2.01, "tensor": [[-1.27, 0.9, 0.36], [1.05, -3.32, -1.01], [0.58, -1.28, -1.43]]}, {"site": "O2", "mean": -1.37, "tensor": [[-1.21, 0.39, 0.36], [0.27, -1.26, -0.41], [0.22, -0.47, -1.64]]}, {"site": "O3", "mean": -1.92, "tensor": [[-1.3, -0.59, -0.73], [-0.76, -2.08, -1.43], [-0.74, -1.22, -2.39]]}, {"site": "O4", "mean": -1.43, "tensor": [[-1.15, -0.48, -0.25], [-0.43, -2.08, -0.33], [-0.32, -0.42, -1.06]]}]}, "ground_state": {"method": "r²SCAN", "program": "dft", "energy_above_hull_meV_per_atom": 0, "magnetic_order": "none"}, "notes_on_the_results": {"notes": ["The structure's stability wasn't tested in HSE06. In r²SCAN a vibration at Γ is imaginary, at 34i cm⁻¹."]}, "run_times": {"this_property": ["HSE06 single point (34 atoms, 9 k-points): 38 s on 16 vCPUs (Intel Xeon).", "HSE06 DFPT permittivity and Born charges with their ground state (34 atoms, 9 k-points, further k-points of its own for the field's response): 89 s on 32 vCPUs (Intel Xeon).", "Together these used 58 vCPU-minutes."]}}